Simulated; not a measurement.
{"material": "amorphous Zr₉₅Al₅ oxynitride with 18% N", "family": "amorphous high-κ oxides", "design": {"base": "Zr", "second": "Al", "second_percent": 5, "third": null, "third_percent": 0, "fourth": null, "fourth_percent": 0, "nitrogen": 18}, "nominal_atomic_percent": {"Al": 1.78, "N": 11.6, "O": 52.84, "Zr": 33.78}, "method": "One cell of this glass, which learned potentials quenched from the melt and DFT then relaxed. One cell's values scatter about the glass's. Springs kept the hot anions from pairing. So fast a quench leaves more disorder than a real glass has, and the composition may really crystallise or unmix. VASP then calculated the cells in r²SCAN+rVV10 at one k-point, without spin. A cell counts as relaxed if no force is over 0.15 eV/Å. A learned potential proposes how the ions follow a strain or a field, and directions in which it slides are pinned. That can leave one cell's modulus a fifth too high. The moduli are Voigt's averages, an upper bound. Neighbours are counted within 1.32 times the cation's usual distance to its three nearest anions, and their means are over the cations. The mean bond length averages each kind of bond's median. The formation energy is from the elements' crystals and molecules, whose runs had their own cutoff and k-meshes, with no correction. The electrons' responses are plain r²SCAN's. The spectrum is of independent electrons on a finer mesh, with the empty bands raised by HSE06's shift. Tauc's line is fitted where α is 30,000 to 200,000 per cm, and no gap is given where it ends well below the cells' lowest transitions. The index is at 633 nm, from ε∞ in a finite field, with that spectrum's dispersion.", "check_against_measurements": {"summary": "Against measurements on dense films and bulk glasses of oxides and oxynitrides, this method's mean error, and its root-mean-square error in a change, were: density 1% low and 5% (45 cases); Young's modulus 18% low and 21% (29 cases); index 1% high and 3% (34 cases); dielectric constant κ 3% low and 37% (76 cases); Tauc gap 13% low and 23% (31 cases, and 1 with no value). Over amorphous materials of all sorts, they were 1% high and 2% for 50 bond lengths, and 1% high and 13% for 53 coordination numbers. No formation energy or thermal conductivity was compared.", "properties": {"density": {"bar": "met", "least_change_taken_as_resolved": "12%"}, "Young's modulus": {"bar": "missed, with an error in a change of 21% (23% among films), against a bar of 11% and 64% for predicting no change", "least_change_taken_as_resolved": "26%"}, "refractive index": {"bar": "missed, with an error in a change of 4.1% among films, against a bar of 3.5% and 19% for predicting no change", "least_change_taken_as_resolved": "7%"}, "dielectric constant κ": {"bar": "missed, with an error in a change of 37% (45% among films), against a bar of 15% and 90% for predicting no change", "least_change_taken_as_resolved": "57%"}, "Tauc gap": {"bar": "missed, with an error in a change of 23%, against a bar of 9% and 39% for predicting no change", "least_change_taken_as_resolved": "26%"}, "mean bond length": {"bar": "missed, with an error in a change of 2.7% among films, against a bar of 2% and 22% for predicting no change", "least_change_taken_as_resolved": "4%"}, "mean coordination number": {"bar": "missed, with an error in a change of 13% (15% among films), against a bar of 10% and 69% for predicting no change", "least_change_taken_as_resolved": "17%"}}}, "known_limit": "In the comparison with measurements, five of nine films with much La or Zr had a calculated κ of 1.6 to 1.8 times the measured one, though two of LaLuO₃ had a third too little. So a rise in κ that comes from adding either may not be real.", "atoms_in_the_cell": {"Al": 2, "N": 12, "O": 55, "Zr": 35}, "density_g_per_cm3": 5.544, "youngs_modulus_gpa": 156.059, "mean_coordination": 6.324, "mean_bond_length_angstrom": 2.132, "formation_energy_ev_per_atom": -3.254, "static_dielectric_constant": 26.006, "refractive_index": 2.349, "tauc_gap_ev": 3.852, "bulk_modulus_gpa": 144.381, "shear_modulus_gpa": 59.12, "electronic_dielectric_constant": 5.247, "hse06_gap_between_levels_at_gamma_ev": 3.687, "failures": [], "structure_from_the_learned_potential": {"cubic_cell_side_angstrom": 10.881, "positions_angstrom": {"Al": [[3.437, 6.879, 5.24], [10.289, 10.606, 1.72]], "N": [[3.687, 8.144, 10.015], [0.946, 5.946, 9.91], [2.171, 5.578, 4.981], [9.212, 7.765, 5.8], [2.163, 7.126, 1.699], [2.219, 4.038, 0.967], [10.189, 3.793, 0.803], [4.758, 5.229, 0.066], [8.111, 1.508, 7.314], [1.327, 9.176, 5.163], [6.949, 9.668, 7.553], [3.635, 7.666, 6.907]], "O": [[6.661, 2.041, 1.328], [3.234, 5.461, 8.466], [3.596, 8.114, 4.022], [7.119, 6.127, 6.726], [4.955, 0.004, 10.56], [8.603, 0.518, 1.796], [0.924, 8.538, 9.614], [8.152, 6.587, 2.763], [0.348, 2.07, 5.844], [4.272, 10.431, 7.881], [6.747, 4.225, 4.305], [4.066, 5.253, 2.698], [5.105, 6.156, 5.149], [5.027, 2.831, 2.88], [7.471, 0.299, 4.595], [0.364, 4.395, 6.667], [9.481, 9.042, 8.4], [5.447, 0.251, 2.688], [1.319, 9.685, 1.155], [9.75, 6.398, 0.835], [2.818, 10.37, 3.114], [6.395, 7.183, 0.604], [0.316, 1.002, 2.901], [9.873, 10.476, 5.705], [10.349, 0.72, 8.566], [9.277, 5.124, 4.699], [7.747, 3.994, 10.528], [5.463, 1.979, 5.058], [2.869, 3.037, 4.166], [10.683, 1.02, 0.412], [7.322, 9.26, 2.316], [5.996, 7.224, 8.694], [8.526, 3.194, 2.711], [8.922, 3.946, 8.237], [4.81, 10.314, 5.169], [1.568, 9.981, 7.717], [7.737, 1.291, 10.052], [4.109, 4.126, 6.372], [8.484, 6.57, 9.425], [7.215, 9.507, 10.315], [5.551, 1.797, 7.922], [4.6, 8.943, 1.65], [3.886, 2.823, 10.1], [0.726, 7.125, 7.146], [9.826, 9.161, 0.54], [2.397, 0.435, 10.104], [6.006, 4.492, 8.477], [3.041, 1.56, 1.712], [2.585, 0.791, 5.476], [10.301, 9.463, 3.178], [2.402, 2.636, 7.904], [0.487, 3.917, 3.125], [6.836, 8.227, 4.582], [0.235, 6.554, 3.375], [0.32, 3.362, 9.242]], "Zr": [[0.64, 0.396, 4.77], [9.637, 5.023, 2.577], [0.066, 6.057, 5.479], [1.643, 8.675, 3.172], [8.697, 2.366, 0.775], [1.993, 5.336, 2.832], [3.289, 10.541, 1.008], [7.19, 2.845, 8.66], [2.092, 3.514, 6.022], [5.019, 5.824, 7.28], [5.304, 9.178, 9.183], [7.504, 6.175, 4.746], [10.216, 2.551, 7.547], [3.724, 1.399, 8.749], [9.935, 4.959, 9.926], [6.693, 10.871, 0.957], [8.63, 9.389, 4.427], [8.373, 10.744, 8.684], [10.816, 8.954, 6.827], [5.387, 9.185, 3.546], [2.303, 7.285, 8.595], [0.895, 2.581, 1.606], [4.219, 3.564, 1.118], [3.841, 1.204, 3.841], [4.146, 7.06, 0.826], [8.187, 7.899, 1.054], [2.167, 4.185, 9.651], [0.646, 10.508, 9.794], [0.556, 7.532, 0.407], [6.547, 5.637, 10.116], [3.092, 9.661, 6.274], [4.729, 4.217, 4.427], [6.921, 2.147, 3.437], [6.335, 0.529, 6.407], [7.935, 7.703, 7.736]]}}, "structure_relaxed_by_dft": {"cubic_cell_side_angstrom": 10.875, "positions_angstrom": {"Al": [[3.447, 6.878, 5.238], [10.275, 10.61, 1.716]], "N": [[3.68, 8.138, 10.023], [0.96, 5.942, 9.907], [2.181, 5.573, 4.995], [9.209, 7.755, 5.778], [2.147, 7.118, 1.713], [2.221, 4.036, 0.977], [10.18, 3.804, 0.808], [4.742, 5.23, 0.051], [8.104, 1.498, 7.314], [1.319, 9.191, 5.159], [6.936, 9.664, 7.559], [3.636, 7.674, 6.901]], "O": [[6.645, 2.045, 1.321], [3.238, 5.466, 8.45], [3.595, 8.096, 4.01], [7.118, 6.123, 6.728], [4.951, 0.009, 10.539], [8.588, 0.523, 1.811], [0.923, 8.523, 9.593], [8.153, 6.593, 2.762], [0.357, 2.073, 5.853], [4.264, 10.424, 7.874], [6.756, 4.21, 4.316], [4.072, 5.248, 2.686], [5.106, 6.148, 5.147], [5.036, 2.826, 2.881], [7.456, 0.283, 4.589], [0.369, 4.395, 6.675], [9.473, 9.031, 8.389], [5.441, 0.251, 2.676], [1.322, 9.678, 1.149], [9.754, 6.407, 0.83], [2.839, 10.354, 3.107], [6.388, 7.164, 0.622], [0.314, 0.996, 2.895], [9.848, 10.472, 5.686], [10.341, 0.722, 8.571], [9.266, 5.112, 4.701], [7.738, 3.992, 10.53], [5.454, 1.979, 5.053], [2.867, 3.055, 4.154], [10.669, 1.031, 0.418], [7.332, 9.254, 2.312], [5.994, 7.216, 8.698], [8.518, 3.2, 2.705], [8.916, 3.946, 8.246], [4.808, 10.316, 5.164], [1.558, 9.977, 7.71], [7.727, 1.288, 10.052], [4.124, 4.111, 6.376], [8.474, 6.579, 9.442], [7.214, 9.485, 10.319], [5.546, 1.796, 7.918], [4.615, 8.949, 1.635], [3.903, 2.814, 10.104], [0.724, 7.127, 7.129], [9.833, 9.195, 0.498], [2.389, 0.425, 10.098], [6.009, 4.492, 8.473], [3.05, 1.558, 1.717], [2.582, 0.8, 5.466], [10.299, 9.447, 3.151], [2.409, 2.644, 7.911], [0.482, 3.907, 3.126], [6.817, 8.219, 4.582], [0.24, 6.534, 3.386], [0.333, 3.367, 9.246]], "Zr": [[0.624, 0.412, 4.767], [9.626, 5.026, 2.579], [0.053, 6.044, 5.484], [1.641, 8.683, 3.161], [8.688, 2.372, 0.779], [1.995, 5.316, 2.856], [3.298, 10.536, 0.998], [7.181, 2.84, 8.661], [2.107, 3.521, 6.028], [5.023, 5.82, 7.272], [5.284, 9.171, 9.184], [7.5, 6.172, 4.748], [10.213, 2.546, 7.55], [3.725, 1.391, 8.758], [9.929, 4.949, 9.923], [6.688, 10.87, 0.96], [8.615, 9.375, 4.397], [8.365, 10.727, 8.687], [10.805, 8.958, 6.799], [5.377, 9.183, 3.55], [2.29, 7.284, 8.572], [0.892, 2.585, 1.595], [4.227, 3.556, 1.122], [3.846, 1.21, 3.832], [4.146, 7.043, 0.848], [8.181, 7.905, 1.029], [2.186, 4.189, 9.64], [0.631, 10.488, 9.8], [0.558, 7.533, 0.4], [6.543, 5.632, 10.111], [3.087, 9.674, 6.268], [4.742, 4.204, 4.428], [6.93, 2.133, 3.436], [6.33, 0.531, 6.41], [7.926, 7.701, 7.748]]}}, "run_times": ["melt and quench on the learned potential PET-MAD-S 1.6 (with VASP's single points, to correct its pressure), 6 runs (99 to 104 atoms): 9,101 to 13,857 s each on 4 vCPUs (AMD EPYC).", "r²SCAN+rVV10 relaxation in VASP, 6 runs (99 to 104 atoms): 445 to 602 s each on 16 vCPUs (AMD EPYC, Intel Xeon).", "r²SCAN response to a field in VASP, 4 runs (99 to 104 atoms): 1,074 to 2,718 s each on 16 vCPUs (AMD EPYC, Intel Xeon).", "r²SCAN+rVV10 force constants in VASP, 4 runs (99 to 104 atoms): 508 to 904 s each on 16 vCPUs (AMD EPYC).", "r²SCAN+rVV10 elastic constants in VASP, 6 runs (99 to 104 atoms): 858 to 1,562 s each on 16 vCPUs (AMD EPYC, Intel Xeon).", "HSE06 levels in VASP, 4 runs (99 to 104 atoms): 212 to 371 s each on 16 vCPUs (AMD EPYC, Intel Xeon).", "r²SCAN optical spectrum in VASP, 4 runs (99 to 104 atoms): 671 to 795 s each on 16 vCPUs (AMD EPYC, Intel Xeon)."]}